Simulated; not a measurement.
{"formula": "Th2ScB6C3", "space_group": "P6/mmm", "property": "plasma frequency and Fermi velocity", "method": {"name": "r²SCAN", "program": "The DFT code and BoltzTraP2 26.3.1", "known_error": "In our tests on 28 metals, its plasma frequencies missed the measured ones by 13% in the median and were mostly too high, most of all in the magnets Fe and FeSn, at 1.7 and 2.6 times the measured."}, "notes": ["BoltzTraP2 interpolated the bands from 836 irreducible k-points. The sums over the Fermi surface are at 300 K, without spin–orbit coupling. The plasma frequency is Drude's, unscreened. All electrons are taken to have one mean free path λ, which isn't calculated. Correlations that make electrons heavier are left out."], "values": {"plasma_frequency_eV": 4.32, "rms_fermi_velocity_1e5_m_per_s": 5.94, "resistivity_times_mean_free_path_1e-16_ohm_m2": 16.5, "lowest_plasma_frequency_eV": 4.27, "highest_plasma_frequency_eV": 4.42, "resistivity_times_mean_free_path_along_best_axis_1e-16_ohm_m2": 16.2, "resistivity_times_mean_free_path_along_worst_axis_1e-16_ohm_m2": 16.7}, "structure": {"cell": {"a": 6.61, "c": 3.603}, "sites": [["Th", "2c", "1/3", "2/3", 0], ["Sc", "1a", 0, 0, 0], ["B", "6k", 0.2717, 0, 0.5], ["C", "3g", 0.5, 0, 0.5]], "relaxed_in": "r²SCAN", "starting_structure": "a calculated one from the Materials Project"}, "ground_state": {"method": "r²SCAN", "program": "dft", "energy_above_hull_meV_per_atom": 0, "magnetic_order": "none"}, "notes_on_the_results": {"notes": ["The plasma frequency is 4.27 eV in the ab plane and 4.42 along c, with a root mean square of 4.32. On their own k-mesh, these sums have 0.23 states per eV and atom at the Fermi level.", "The resistivity times λ is 16.7 × 10⁻¹⁶ Ω m² in the ab plane and 16.2 along c, with a harmonic mean of 16.5."]}, "run_times": {"this_property": ["r²SCAN single point with band energies (12 atoms, 396 k-points, bands at 56 k-points): 38 s on 4 vCPUs (Intel Xeon).", "r²SCAN single point with band energies, 6 runs (12 atoms, 396 k-points): from 5 s to 11 s (both of those: bands at 320 k-points) on 16 vCPUs, summing to 46 s.", "BoltzTraP2, band interpolation and Boltzmann transport, 4 runs (12 atoms, 3 bands): from 3 s (312 irreducible k-points) to 7 s (836 irreducible k-points) on 4 vCPUs (AMD EPYC), summing to 18 s.", "Together these used 16 vCPU-minutes."]}}